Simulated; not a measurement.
{"formula": "Mg5Au3Sn", "space_group": "P6_3/mcm", "property": "Mössbauer parameters", "of": {"nucleus": "197Au"}, "method": {"name": "r²SCAN", "program": "dft", "known_error": "Those of linear gold(I) were 11 to 38% too small, and those of square-planar gold(III) up to 1.9 mm/s off, most of all where the measured one is near zero."}, "notes": ["Spin–orbit coupling is left out, which can move the gradients at and beside Au and Sn. In our tests it moved some heavy elements' by next to nothing, and Bi's in Bi₂Se₃ by over half.", "The line was fitted to shifts from −1.47 to +2.45 mm/s, so one outside that range may be further off."], "structure": {"cell": {"a": 8.19, "c": 6.005}, "sites": [["Mg", "4d", "1/3", "2/3", 0], ["Mg", "6g", 0.325, 0, 0.25], ["Au", "6g", 0.6467, 0, 0.25], ["Sn", "2b", 0, 0, 0]], "relaxed_in": "r²SCAN", "starting_structure": "a calculated one from the Alexandria database"}, "values": {"sites": {"Au": {"isomer_shift_mm_per_s": null, "quadrupole_splitting_mm_per_s": -1.24, "Vzz_1e21_V_per_m2": -11.5, "asymmetry": 0.33, "Vzz_axis": "at right angles to c"}}}, "ground_state": {"method": "r²SCAN", "program": "dft", "energy_above_hull_meV_per_atom": 93, "magnetic_order": "none"}, "notes_on_the_results": {"notes": ["The parameters are for atoms at rest. Velocities are for the γ ray of 77.3 keV. The splitting has the sign of eQVzz, for the ground level's tabulated quadrupole moment Q of +547 mb (Stone, IAEA, INDC(NDS)-0833, 2021).", "At Au the isomer shift comes out as +5.57 mm/s.", "By Löwdin's projections in the DFT code, Au's d orbitals hold 9.81 electrons, and dxy + dx²−y² − (dxz + dyz)/2 − dz² is 0.00, with z along the axis of Vzz. These counts move charge from anions to cations, so they compare only between sites with like neighbours, and to about 0.03 electron. A positive imbalance makes Vzz more positive, but uneven p orbitals, which aren't counted, often outweigh it.", "The isomer shift is against a source in Pt, from the density at the nucleus by a straight line that is fitted to the measured shifts of 12 sites. It misses those by nearly a fifth of their range, so the shift isn't given as a value."]}, "run_times": {"this_property": ["r²SCAN single point with electric field gradients (18 atoms, 704 k-points): 94 s on 4 vCPUs (Intel Xeon).", "r²SCAN single point with electric field gradients on a coarser k-mesh as a check (18 atoms, 288 k-points): 71 s on 4 vCPUs (Intel Xeon).", "r²SCAN single point (18 atoms, 324 k-points): 5.1 min on 4 vCPUs (Intel Xeon).", "Together these used 31 vCPU-minutes."]}}